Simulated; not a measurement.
{"formula": "NdMn6Ge6", "space_group": "P6/mmm", "property": "electric field gradients and quadrupole couplings", "method": {"name": "r²SCAN", "program": "our DFT code", "known_error": "In our tests on 74 crystals, none a known magnet or with a U, 83 quadrupole couplings lay typically 10% from the measured ones, but small ones can be far off, and in four salts with nearly degenerate d orbitals Fe's Mössbauer splittings were mostly 1.6 to 3 times too large."}, "notes": ["The gradients are for atoms at rest. Vzz is the tensor's principal value of largest size. A coupling is the size of eQVzz/h, for the isotope's tabulated quadrupole moment Q (Stone, IAEA, INDC(NDS)-0833, 2021). A site's number counts its element's sites in the structure's order.", "The gradients are those of the magnetic state, whose order, uneven filling of the orbitals or slight distortion can give a site a gradient or an asymmetry that the structure's symmetry forbids. Where it makes a site's atoms differ, the largest is given. An NQR line leaves out the hyperfine field of that order, which would split it.", "In our tests on five metals of lanthanides with 4f in the core, each relaxed in both codes, our DFT code's and VASP's gradients at atoms other than the lanthanide and Pt differed by up to a quarter, and small ones and their asymmetries by more.", "Any hyperfine field from the 4f moments of Nd is left out.", "The remaining notes are on the crystal's structure and ground state.", "Nd is calculated as trivalent, with its 4f electrons held in the core, so their moment and levels are left out. Its PAW file is pslibrary's, regenerated with an added f projector that was set by agreement with VASP.", "r²SCAN can give a metal moments that are too large, or that the real one lacks, and can choose the wrong order."], "caution": "Some of these results are doubtful; see the notes after them.", "values": {"sites": {"Nd": {"Vzz_1e21_V_per_m2": null}, "Mn": {"Vzz_1e21_V_per_m2": -3.77, "asymmetry": 0.7, "Vzz_axis": "at right angles to c", "isotope": "55Mn", "quadrupole_coupling_size_MHz": 30.1, "highest_NQR_line_MHz": 8.37}, "Ge1": {"Vzz_1e21_V_per_m2": -8.13, "asymmetry": 0.0, "isotope": "73Ge", "quadrupole_coupling_size_MHz": 38.5, "highest_NQR_line_MHz": 6.42}, "Ge2": {"Vzz_1e21_V_per_m2": -17.1, "asymmetry": 0.0, "isotope": "73Ge", "quadrupole_coupling_size_MHz": 81.2, "highest_NQR_line_MHz": 13.5}, "Ge3": {"Vzz_1e21_V_per_m2": -6.05, "asymmetry": 0.0, "isotope": "73Ge", "quadrupole_coupling_size_MHz": 28.7, "highest_NQR_line_MHz": 4.78}}}, "structure": {"cell": {"a": 5.229, "c": 8.199}, "sites": [["Nd", "1a", 0, 0, 0], ["Mn", "6i", 0.5, 0, 0.2532], ["Ge", "2c", "1/3", "2/3", 0], ["Ge", "2d", "1/3", "2/3", 0.5], ["Ge", "2e", 0, 0, 0.3476]], "relaxed_in": "r²SCAN", "starting_structure": "a calculated one from the Materials Project"}, "ground_state": {"method": "r²SCAN", "program": "our DFT code", "energy_above_hull_meV_per_atom": 90, "magnetic_order_without_4f_moments": "antiferromagnetic", "kind_of_order_is_decided_in_this_method": false}, "notes_on_the_results": {"notes": ["In 10²¹ V/m², Vzz comes out as −0.72 (asymmetry 0.00) at Nd. That isn't given as a value, since the 4f electrons are frozen as a round shell, which leaves out their own gradient.", "By Löwdin's projections, Mn's d orbitals hold 5.87 electrons, and dxy + dx²−y² − (dxz + dyz)/2 − dz² is −0.07, with z along the axis of Vzz. These counts move charge from anions to cations, so they compare only between sites with like neighbours, and to about 0.03 electron. A positive imbalance makes Vzz more positive, but uneven p orbitals, which aren't counted, often outweigh it.", "At Ge1, Ge2 and Ge3, a coarser mesh of k-points may change the gradient by up to a quarter, or by 0.04 × 10²¹ V/m² where it is small.", "The remaining notes are on the crystal's structure and ground state.", "The magnetic order is undecided, since the lowest states are too close to rank with confidence."]}, "run_times": {"this_property": ["Our DFT code, r²SCAN single point with electric field gradients, 2 runs (26 atoms, spin-polarised): 21 s (192 k-points) and 51 s (400 k-points) on 16 vCPUs (AMD EPYC).", "Our DFT code, r²SCAN single point (26 atoms, 300 k-points, spin-polarised): 41 s on 16 vCPUs (AMD EPYC).", "Together these used 30 vCPU-minutes."]}}